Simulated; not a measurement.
{"formula": "TeO3", "space_group": "Pnma", "property": "lattice thermal conductivity", "of": {"temperature_K": 600}, "method": {"name": "the phonons' Boltzmann equation with three-phonon, four-phonon and isotope scattering, and wave-like tunnelling between branches, on forces from r²SCAN", "program": "The DFT code, phono3py 4.13 and FourPhonon 1.3, with our own scripts for the force constants", "known_error": "In our test of r²SCAN near 300 K on 44 crystals that are bonded in three dimensions, it lay typically 13% above single crystals' measured values and 50% above polycrystals', and one in ten was off by a factor of 2."}, "notes": ["The conductivity is a mean over directions, for the perfect lattice as it is at 0 K, whether or not that survives to this temperature.", "The force constants were fitted to the forces in 86 randomly displaced supercells, with Born charges found by perturbation theory with r²SCAN.", "The strongest bonds set the cubic forces' share, which says little of a loosely held atom.", "The carriers' medians are weighted by the heat that each mode carries, and that of the free path needn't be the product of the other two. These medians follow whichever modes still carry the heat, so more scattering can raise them.", "Branches are counted from the lowest at each wavevector.", "The phonons' mesh has 405 wavevectors, and a listed mode's share of the heat is that of all its equivalent wavevectors together. The modes nearest Γ also stand for the longer waves that the mesh misses, so their shares, and those of the lowest frequencies, depend on the mesh.", "Tunnelling between branches is in the conductivity, and is left out of the shares of the heat and of the medians.", "An element's sites are numbered in the order in which the structure lists them.", "Wavevectors q are in the reciprocal axes of the conventional cell.", "The values leave out spin–orbit coupling.", "The remaining notes are on the crystal's structure and ground state.", "The gap in r²SCAN is typically 20 to 30% too narrow, by our tests."], "values": {"conductivity_W_per_m_K": 19, "conductivity_by_axis_W_per_m_K": {"a": 19, "b": 18, "c": 18}, "isotopically_pure_conductivity_W_per_m_K": 19, "conductivity_in_100_nm_grains_W_per_m_K": 13, "conductivity_by_axis_within_one_100_nm_grain_W_per_m_K": {"a": 14, "b": 13, "c": 13}, "frequency_below_which_heat_is_carried_in_100_nm_grains_cm-1": {"50%": 121, "90%": 215}, "percent_of_heat_by_the_lowest_three_branches_in_100_nm_grains": 61, "lattice_thermal_diffusivity_mm2_per_s": 5.8, "isochoric_heat_capacity_MJ_per_m3_K": 3.18, "heat_carriers": {"median_free_path_nm": 32, "median_speed_km_per_s": 4.8, "median_lifetime_ps": 6.7, "percent_of_heat_capacity_that_carries_half_the_heat": 2.8}, "frequency_below_which_heat_is_carried_cm-1": {"50%": 107, "90%": 177}, "percent_of_heat_by_frequency_cm-1": {"0 to 25": 2, "25 to 50": 9, "50 to 75": 12, "75 to 100": 21, "100 to 125": 19, "125 to 150": 17, "150 to 175": 9, "175 to 200": 3, "200 to 225": 1, "225 to 250": 2, "over 250": 5}, "percent_of_heat_by_branch": {"1": 25, "2": 25, "3": 18, "4": 10, "5": 8, "6": 6, "7 to 48": 8}, "modes_that_carry_the_most_heat": [{"branch": 3, "at": "q = (1/9, 1/5, 0)", "equivalent_wavevectors": 4, "frequency_cm-1": 81, "speed_km_per_s": 7.9, "lifetime_ps": 10, "percent_of_heat": 1.3}, {"branch": 3, "at": "q = (0, 1/5, 1/9)", "equivalent_wavevectors": 4, "frequency_cm-1": 82, "speed_km_per_s": 7.8, "lifetime_ps": 10, "percent_of_heat": 1.3}, {"branch": 1, "at": "q = (2/9, 1/5, 1/9)", "equivalent_wavevectors": 8, "frequency_cm-1": 70, "speed_km_per_s": 5.4, "lifetime_ps": 14, "percent_of_heat": 1.2}, {"branch": 1, "at": "q = (1/9, 1/5, 1/9)", "equivalent_wavevectors": 8, "frequency_cm-1": 43, "speed_km_per_s": 3.0, "lifetime_ps": 36, "percent_of_heat": 1.2}, {"branch": 1, "at": "q = (0, 0, 1/9)", "equivalent_wavevectors": 2, "frequency_cm-1": 24, "speed_km_per_s": 3.2, "lifetime_ps": 110, "percent_of_heat": 1.1}, {"branch": 1, "at": "q = (1/9, 1/5, 2/9)", "equivalent_wavevectors": 8, "frequency_cm-1": 69, "speed_km_per_s": 5.2, "lifetime_ps": 15, "percent_of_heat": 1.1}, {"branch": 2, "at": "q = (1/9, 1/5, 2/9)", "equivalent_wavevectors": 8, "frequency_cm-1": 92, "speed_km_per_s": 6.7, "lifetime_ps": 8.5, "percent_of_heat": 1.1}, {"branch": 2, "at": "q = (1/9, 0, 1/9)", "equivalent_wavevectors": 4, "frequency_cm-1": 33, "speed_km_per_s": 3.1, "lifetime_ps": 67, "percent_of_heat": 1.1}], "heat_capacity_weighted_anharmonic_linewidth_percent_of_frequency": 1.8, "cubic_forces_at_classical_thermal_displacements_percent_of_harmonic": 19, "four_phonon_percent_of_heat_carrying_phonons_scattering": 5, "tunnelling_percent_of_conductivity": 3}, "structure": {"cell": {"a": 5.201, "b": 7.252, "c": 5.006}, "sites": [["Te", "4a", 0, 0, 0], ["O", "4c", 0.0255, 0.25, 0.1231], ["O", "8d", 0.1907, 0.0608, 0.6848]], "relaxed_in": "r²SCAN", "starting_structure": "a calculated one from the Materials Project"}, "ground_state": {"method": "r²SCAN", "program": "dft", "energy_above_hull_meV_per_atom": 17, "magnetic_order": "none"}, "notes_on_the_results": {"notes": ["The conductivity would be 5% higher without four-phonon scattering, and 1% lower in the relaxation-time approximation.", "Our own correction for the longest sound waves, which phono3py's mesh samples poorly, gives 8% of the conductivity.", "The grains' walls are taken to scatter every phonon. The conductivity in grains includes 0.63 W/(m K) of tunnelling, which was calculated again with the walls' scattering added to the modes' widths. The values by axis within one grain include tunnelling.", "Tunnelling isn't calculated again for the mean values without four-phonon scattering and with one isotope of each element, but is held at 0.61 W/(m K).", "By the fitted force constants, the lowest optical mode at Γ is 85 cm⁻¹, moving the atoms mostly along a, with 79% of its kinetic energy on Te and 21% on O (21% on O2); and the lowest mode of the waves that double the cell, at q = (0, 1/2, 0), is 59 cm⁻¹, moving the atoms mostly along a, with 76% of its kinetic energy on Te and 24% on O (20% on O2). A mode can be low because its atoms are heavy, so these shares needn't show which atom is held most loosely.", "A separate calculation of its harmonic spectrum, by frozen waves, found no imaginary mode at its own wavevectors.", "The remaining notes are on the crystal's structure and ground state.", "The crystal lies 17 meV per atom above another structure of this formula, a measured one (COD 7035629) in space group R-3c."]}, "run_times": {"this_property": ["Drawing of randomly displaced supercells: 2 s on 4 vCPUs (Intel Xeon).", "r²SCAN single point, 90 runs: from 7 s (48 atoms, 12 k-points) to 24 s (80 atoms, 18 k-points) on 16 vCPUs (AMD EPYC), summing to 18 min.", "r²SCAN DFPT permittivity and Born charges with their ground state (16 atoms, 90 k-points, further k-points of its own for the field's response): 25 s on 16 vCPUs (AMD EPYC).", "phono3py and FourPhonon, phonon Boltzmann transport with three-phonon scattering and randomly sampled four-phonon processes, after a fit of force constants to given forces (16 atoms, 405 three-phonon q-points): 4.2 min on 16 vCPUs (AMD EPYC).", "Together these used 6.1 vCPU-hours."]}}